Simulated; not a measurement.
{"material": "MoNi₃ on AlN(0001)", "family": "contacts to nitride semiconductors", "design": {"semiconductor": "AlN", "face": "(0001)", "contact": "MoNi3"}, "name": "MoNi₃ on AlN(0001)", "semiconductor": "AlN", "semiconductor_face": "(0001)", "contact": "MoNi3", "contact_structure": "relaxed from COD 1522820", "contact_space_group": "Pmmn", "spin": "none, so any magnetic order is left out", "terminating_element": null, "segregated_element": null, "method": "Periodic cells of alternating semiconductor and contact, each with two interfaces and its own orientation of the contact, which takes the strain. The learned potential PET-MAD chose each cell's endings and arrangement. Our DFT code then relaxed all but the semiconductor's middle in r²SCAN (PAW, 480 eV). A barrier joins r²SCAN's Fermi level to the bulk's HSE06 band edges through the electrostatic potential in that middle, with spin–orbit coupling in the valence edge. It is the named face's, and the interface energy is the mean of that face's and the opposite one's. The interface energy is against the bulk semiconductor and the strained contact, whose strain energy is the learned potential's, at the chemical potentials given, which are in the middle of any range that is left free, and against the pure element for any added atoms. That with no reservoir has each cell at the potentials that favour it least, of those that the two crystals allow. A relaxation has settled once its forces are under 0.12 eV/Å and the next step promises under 0.03 eV, or once they are under 0.35 eV/Å and two steps have gained under 0.03 eV.", "check_against_measurements": {"summary": "This method failed its comparison with measurements on such contacts. Against published electron barriers of 13 contacts on GaN and AlN, it was 1.16 eV off (root mean square), though studies of n-type and p-type layers differ by more than that among themselves. Within one study, the difference between two contacts was 1.00 eV off, which is worse than the 0.42 eV of predicting none. AlGaN₂, BN, most compounds and interface energies are unchecked. That comparison came before the search was made to favour stoichiometric faces, and a rerun of most of its cases was still worse than predicting none. The calculated gaps of GaN and AlN are 3.15 and 5.61 eV, against a measured 3.43 (Liu et al., MRS Proceedings) and 6.02 (Physical Review B 82, 075208, 2010). So these values are this method's, and aren't known to be a real contact's.", "properties": {}}, "notes": ["on this polar face the barrier is rough, as the potential's slope in the semiconductor's middle is followed in a straight line to the face", "every interface is clean and at 0 K; the search lets the outer 3 to 4 Å of each crystal mix, which for a reactive metal can take up most or all of the contact, as that may be only 11 Å thick", "the search is short and can miss the lowest arrangement, and the barriers have no image lowering or band bending", "the k-mesh is shifted to leave out the zone's centre, so states at a band's very edge aren't sampled; a negative barrier means that the Fermi level lies in the band, and its size is rough", "VASP supplied the band edges' small steps from the k-mesh to the true extrema, and the spin–orbit shift", "in choosing the cells, any more or less N than a stoichiometric face has was priced at whichever end of the semiconductor's range of chemical potentials favours it least", "the search could add or remove outer atoms, so the element that meets the contact needn't be the one that usually ends this face"], "electron_barrier_eV": 2.56, "hole_barrier_eV": 3.05, "hse06_band_gap_eV": 5.61, "interface_energy_J_per_m2": 2.67, "interface_energy_with_no_reservoir_J_per_m2": 2.69, "values_are": "means over the cells", "cells_without_a_result": 0, "barrier_standard_error_eV": 0.19, "barrier_standard_error_is": "from the 0.27 eV by which such a contact's cells usually scatter", "chemical_potentials_against_the_elements_eV": {"Al": -1.63, "N": -1.63, "Mo": -0.11, "Ni": -0.04}, "cells": [{"contact_face": "(011)", "contact_strains_percent": [6.9, -2.1], "area_angstrom2": 58.5, "formula": "Al63Mo16N63Ni51", "electron_barrier_eV": 2.47, "hole_barrier_eV": 3.14, "interface_energy_J_per_m2": 2.59, "rough_electron_barrier_at_the_opposite_face_eV": 3.28, "k_mesh": [4, 4, 1], "largest_force_eV_per_angstrom": 0.09, "relaxation_settled": true, "thickest_mixed_layer_angstrom": 0.0, "contact_atoms": 67, "contact_atoms_over_3.6_angstrom_from_the_semiconductors": 43, "structure_from_the_learned_potential": {"lattice_angstrom": [[-1.553, 8.069, 0.0], [-6.212, -5.38, 0.0], [1.273, 3.409, 36.194]], "species": ["Ni", "Ni", "Ni", "Ni", "Ni", "Ni", "Ni", "Ni", "Mo", "Mo", "Mo", "Mo", "Ni", "Ni", "Ni", "Ni", "Ni", "Ni", "N", "N", "N", "N", "N", "N", "N", "Al", "Al", "Al", "Al", "Al", "Al", "Al", "N", "N", "N", "N", "N", "N", "N", "Al", "Al", "Al", "Al", "Al", "Al", "Al", "N", "N", "N", "N", "N", "N", "N", "Al", "Al", "Al", "Al", "Al", "Al", "Al", "N", "N", "N", "N", "N", "N", "N", "Al", "Al", "Al", "Al", "Al", "Al", "Al", "N", "N", "N", "N", "N", "N", "N", "Al", "Al", "Al", "Al", "Al", "Al", "Al", "N", "N", "N", "N", "N", "N", "N", "Al", "Al", "Al", "Al", "Al", "Al", "Al", "N", "N", "N", "N", "N", "N", "N", "Al", "Al", "Al", "Al", "Al", "Al", "Al", "N", "N", "N", "N", "N", "N", "N", "Al", "Al", "Al", "Al", "Al", "Al", "Al", "N", "N", "N", "N", "N", "N", "N", "Al", "Al", "Al", "Al", "Al", "Al", "Al", "Ni", "Ni", "Ni", "Ni", "Ni", "Ni", "Ni", "Ni", "Ni", "Mo", "Mo", "Mo", "Mo", "Ni", "Ni", "Ni", "Ni", "Ni", "Ni", "Ni", "Ni", "Ni", "Ni", "Ni", "Ni", "Mo", "Mo", "Mo", "Mo", "Ni", "Ni", "Ni", "Ni", "Ni", "Ni", "Ni", "Ni", "Ni", "Ni", "Ni", "Ni", "Mo", "Mo", "Mo", "Mo", "Ni", "Ni", "Ni", "Ni"], "cartesian_positions_angstrom": [[-5.389, -2.681, -14.736], [-2.276, 0.017, -14.72], [-5.932, 1.116, -14.206], [-2.856, 3.802, -14.158], [-5.362, 3.574, -14.047], [-2.228, 6.273, -13.956], [-4.176, -0.969, -13.378], [-0.977, 1.657, -13.317], [-3.621, 1.533, -13.279], [-6.711, -1.173, -13.276], [-4.043, 5.264, -12.492], [-7.264, 2.626, -12.399], [-4.957, -3.016, -12.24], [-2.232, -0.234, -12.177], [-5.62, 0.523, -11.948], [-2.218, 3.131, -11.925], [-4.872, 2.975, -11.846], [-1.776, 5.693, -11.678], [-3.041, -0.022, -10.33], [-4.67, -2.711, -10.317], [-7.731, 2.68, -10.309], [-3.142, 5.372, -10.294], [-6.249, 0.019, -10.2], [-1.595, 2.691, -10.182], [-4.658, 2.674, -10.034], [-4.63, -0.91, -9.788], [-6.229, -3.576, -9.739], [-1.539, -0.89, -9.676], [-3.098, 1.736, -9.657], [-4.689, 4.489, -9.628], [-1.562, 4.436, -9.592], [-6.222, 1.792, -9.587], [-4.655, -0.899, -7.838], [-6.212, -3.59, -7.809], [-1.54, -0.899, -7.784], [-3.103, 1.767, -7.751], [-4.656, 4.507, -7.749], [-1.56, 4.485, -7.734], [-6.227, 1.793, -7.718], [-4.672, -2.68, -7.188], [-3.11, -0.019, -7.18], [-1.554, 2.672, -7.175], [-4.652, 2.691, -7.176], [-6.197, -0.008, -7.171], [-0.006, 0.013, -7.158], [-3.106, 5.39, -7.147], [-4.664, -2.688, -5.286], [-6.206, -0.006, -5.276], [-3.108, -0.01, -5.281], [-4.656, 2.692, -5.276], [-0.005, 0.004, -5.269], [-1.551, 2.685, -5.277], [-3.105, 5.383, -5.263], [-6.213, -3.584, -4.675], [-1.55, 4.479, -4.68], [-4.658, -0.9, -4.675], [-6.21, 1.793, -4.684], [-1.554, -0.895, -4.672], [-3.107, 1.789, -4.684], [-4.662, 4.483, -4.681], [-6.212, -3.586, -2.781], [-1.553, 4.483, -2.781], [-4.659, -0.897, -2.781], [-6.212, 1.793, -2.781], [-1.553, -0.897, -2.781], [-3.106, 1.793, -2.781], [-4.659, 4.483, -2.781], [-4.659, -2.69, -2.193], [-6.212, 0.0, -2.193], [-3.106, 0.0, -2.193], [-4.659, 2.69, -2.193], [0.0, 0.0, -2.193], [-1.553, 2.69, -2.193], [-3.106, 5.38, -2.193], [-4.659, -2.69, -0.294], [-6.212, 0.0, -0.294], [-3.106, 0.0, -0.294], [-4.659, 2.69, -0.294], [0.0, 0.0, -0.294], [-1.553, 2.69, -0.294], [-3.106, 5.38, -0.294], [-6.212, -3.586, 0.294], [-1.553, 4.483, 0.294], [-4.659, -0.897, 0.294], [-6.212, 1.793, 0.294], [-1.553, -0.897, 0.294], [-3.106, 1.793, 0.294], [-4.659, 4.483, 0.294], [-6.212, -3.586, 2.193], [-1.553, 4.483, 2.193], [-4.659, -0.897, 2.193], [-6.212, 1.793, 2.193], [-1.553, -0.897, 2.193], [-3.106, 1.793, 2.193], [-4.659, 4.483, 2.193], [-4.659, -2.69, 2.781], [-6.212, 0.0, 2.781], [-3.106, 0.0, 2.781], [-4.659, 2.69, 2.781], [0.0, 0.0, 2.781], [-1.553, 2.69, 2.781], [-3.106, 5.38, 2.781], [-4.651, -2.693, 4.682], [-6.213, 0.002, 4.707], [-3.105, 0.0, 4.684], [-4.661, 2.696, 4.688], [0.001, -0.001, 4.69], [-1.556, 2.692, 4.689], [-3.11, 5.376, 4.687], [-6.207, -3.581, 5.25], [-1.564, 4.484, 5.267], [-4.651, -0.905, 5.258], [-6.207, 1.805, 5.27], [-1.554, -0.902, 5.258], [-3.114, 1.793, 5.257], [-4.657, 4.484, 5.28], [-6.206, -3.574, 7.146], [-4.647, -0.914, 7.166], [-3.121, 1.791, 7.164], [-1.553, -0.906, 7.164], [-1.57, 4.485, 7.197], [-6.2, 1.817, 7.205], [-4.65, 4.485, 7.213], [-6.197, -0.004, 7.668], [-1.558, 2.662, 7.713], [-0.025, 0.027, 7.717], [-3.098, 0.0, 7.732], [-4.664, -2.702, 7.774], [-4.634, 2.703, 7.788], [-3.115, 5.397, 7.786], [-6.192, -0.003, 9.566], [-1.569, 2.635, 9.606], [-0.038, 0.044, 9.613], [-3.083, -0.009, 9.625], [-4.67, -2.702, 9.708], [-3.104, 5.388, 9.769], [-4.637, 2.701, 9.777], [-6.293, 1.807, 10.047], [-1.491, 4.399, 10.074], [-4.62, -0.877, 10.206], [-1.542, -0.812, 10.356], [-6.251, -3.578, 10.376], [-3.055, 1.731, 10.395], [-4.698, 4.515, 10.438], [-6.248, 0.09, 11.739], [-2.693, 5.294, 11.85], [-5.133, 2.535, 11.895], [-1.454, 0.892, 12.394], [-4.675, -1.823, 12.459], [-0.96, 3.352, 12.493], [-3.956, 0.542, 12.542], [-1.379, 7.059, 13.058], [-4.551, 4.442, 13.194], [-5.442, -4.006, 13.253], [-2.371, -1.215, 13.292], [-2.871, 2.404, 13.78], [-5.918, -0.325, 14.019], [-2.25, 4.876, 14.126], [-5.39, 2.193, 14.161], [-1.122, 0.434, 14.797], [-4.256, -2.235, 14.849], [-6.78, -2.507, 14.924], [-3.644, 0.232, 14.978], [-4.114, 3.885, 15.556], [-7.257, 1.232, 15.545], [-5.099, -4.392, 15.733], [-1.994, -1.71, 15.725], [-5.526, -0.774, 16.424], [-2.437, 1.952, 16.305], [-4.968, 1.723, 16.536], [-1.851, 4.411, 16.52], [-3.84, -2.715, 17.219], [-0.743, -0.017, 17.216], [-6.41, -2.902, 17.342], [-3.291, -0.193, 17.347], [-3.706, 3.41, 18.002], [-6.819, 0.725, 18.026], [-6.236, 3.187, 18.176], [-3.12, 5.871, 18.168], [-2.06, 1.511, 18.758], [-5.153, -1.204, 18.803], [-4.57, 1.26, 18.986], [-1.454, 3.948, 18.981], [-4.984, 4.882, 19.604], [-1.875, 7.568, 19.613], [-2.878, -0.68, 19.727], [-5.988, -3.376, 19.755], [-3.312, 2.947, 20.444], [-6.411, 0.248, 20.471], [-5.872, 2.761, 20.594], [-2.751, 5.448, 20.577], [-1.617, 1.013, 21.21], [-4.733, -1.694, 21.22]]}, "structure_relaxed_in_r2scan": {"lattice_angstrom": [[-1.553, 8.069, 0.0], [-6.212, -5.38, 0.0], [1.502, 3.475, 36.282]], "species": ["Ni", "Ni", "Ni", "Ni", "Ni", "Ni", "Ni", "Ni", "Mo", "Mo", "Mo", "Mo", "Ni", "Ni", "Ni", "Ni", "Ni", "Ni", "N", "N", "N", "N", "N", "N", "N", "Al", "Al", "Al", "Al", "Al", "Al", "Al", "N", "N", "N", "N", "N", "N", "N", "Al", "Al", "Al", "Al", "Al", "Al", "Al", "N", "N", "N", "N", "N", "N", "N", "Al", "Al", "Al", "Al", "Al", "Al", "Al", "N", "N", "N", "N", "N", "N", "N", "Al", "Al", "Al", "Al", "Al", "Al", "Al", "N", "N", "N", "N", "N", "N", "N", "Al", "Al", "Al", "Al", "Al", "Al", "Al", "N", "N", "N", "N", "N", "N", "N", "Al", "Al", "Al", "Al", "Al", "Al", "Al", "N", "N", "N", "N", "N", "N", "N", "Al", "Al", "Al", "Al", "Al", "Al", "Al", "N", "N", "N", "N", "N", "N", "N", "Al", "Al", "Al", "Al", "Al", "Al", "Al", "N", "N", "N", "N", "N", "N", "N", "Al", "Al", "Al", "Al", "Al", "Al", "Al", "Ni", "Ni", "Ni", "Ni", "Ni", "Ni", "Ni", "Ni", "Ni", "Mo", "Mo", "Mo", "Mo", "Ni", "Ni", "Ni", "Ni", "Ni", "Ni", "Ni", "Ni", "Ni", "Ni", "Ni", "Ni", "Mo", "Mo", "Mo", "Mo", "Ni", "Ni", "Ni", "Ni", "Ni", "Ni", "Ni", "Ni", "Ni", "Ni", "Ni", "Ni", "Mo", "Mo", "Mo", "Mo", "Ni", "Ni", "Ni", "Ni"], "cartesian_positions_angstrom": [[-5.623, -2.724, -14.754], [-2.521, -0.055, -14.727], [-6.157, 1.02, -14.264], [-3.095, 3.73, -14.213], [-5.629, 3.483, -14.076], [-2.437, 6.202, -14.096], [-4.492, -0.926, -13.417], [-1.197, 1.588, -13.339], [-3.885, 1.534, -13.356], [-7.005, -1.195, -13.345], [-4.426, 5.336, -12.739], [-7.474, 2.475, -12.369], [-5.212, -3.019, -12.27], [-2.495, -0.199, -12.184], [-5.921, 0.482, -11.958], [-2.365, 3.082, -11.911], [-4.991, 2.998, -11.867], [-2.272, 5.619, -11.815], [-3.02, -0.018, -10.289], [-4.633, -2.712, -10.352], [-7.711, 2.69, -10.302], [-3.056, 5.388, -10.101], [-6.175, 0.024, -10.153], [-1.564, 2.71, -10.194], [-4.62, 2.7, -10.074], [-4.593, -0.913, -9.766], [-6.199, -3.566, -9.743], [-1.504, -0.877, -9.651], [-3.072, 1.751, -9.649], [-4.635, 4.511, -9.633], [-1.5, 4.467, -9.591], [-6.182, 1.807, -9.599], [-4.62, -0.902, -7.813], [-6.184, -3.584, -7.808], [-1.513, -0.877, -7.75], [-3.083, 1.778, -7.744], [-4.638, 4.506, -7.739], [-1.515, 4.48, -7.709], [-6.196, 1.805, -7.719], [-4.645, -2.679, -7.18], [-3.084, -0.01, -7.17], [-1.526, 2.677, -7.174], [-4.63, 2.701, -7.171], [-6.167, -0.003, -7.17], [0.024, 0.021, -7.154], [-3.074, 5.393, -7.166], [-4.652, -2.686, -5.276], [-6.188, 0.001, -5.268], [-3.095, -0.005, -5.269], [-4.64, 2.696, -5.268], [0.014, 0.009, -5.26], [-1.537, 2.684, -5.27], [-3.09, 5.386, -5.265], [-6.199, -3.582, -4.675], [-1.537, 4.483, -4.689], [-4.646, -0.897, -4.676], [-6.195, 1.797, -4.685], [-1.54, -0.894, -4.68], [-3.093, 1.792, -4.684], [-4.646, 4.488, -4.686], [-6.212, -3.586, -2.781], [-1.553, 4.483, -2.781], [-4.659, -0.897, -2.781], [-6.212, 1.793, -2.781], [-1.553, -0.897, -2.781], [-3.106, 1.793, -2.781], [-4.659, 4.483, -2.781], [-4.659, -2.69, -2.193], [-6.212, 0.0, -2.193], [-3.106, 0.0, -2.193], [-4.659, 2.69, -2.193], [0.0, 0.0, -2.193], [-1.553, 2.69, -2.193], [-3.106, 5.38, -2.193], [-4.659, -2.69, -0.294], [-6.212, 0.0, -0.294], [-3.106, 0.0, -0.294], [-4.659, 2.69, -0.294], [0.0, 0.0, -0.294], [-1.553, 2.69, -0.294], [-3.106, 5.38, -0.294], [-6.212, -3.586, 0.294], [-1.553, 4.483, 0.294], [-4.659, -0.897, 0.294], [-6.212, 1.793, 0.294], [-1.553, -0.897, 0.294], [-3.106, 1.793, 0.294], [-4.659, 4.483, 0.294], [-6.212, -3.586, 2.193], [-1.553, 4.483, 2.193], [-4.659, -0.897, 2.193], [-6.212, 1.793, 2.193], [-1.553, -0.897, 2.193], [-3.106, 1.793, 2.193], [-4.659, 4.483, 2.193], [-4.659, -2.69, 2.781], [-6.212, 0.0, 2.781], [-3.106, 0.0, 2.781], [-4.659, 2.69, 2.781], [0.0, 0.0, 2.781], [-1.553, 2.69, 2.781], [-3.106, 5.38, 2.781], [-4.652, -2.696, 4.68], [-6.214, -0.0, 4.698], [-3.105, -0.003, 4.682], [-4.66, 2.692, 4.684], [0.001, -0.004, 4.686], [-1.556, 2.69, 4.684], [-3.109, 5.374, 4.682], [-6.209, -3.584, 5.255], [-1.564, 4.48, 5.271], [-4.654, -0.907, 5.261], [-6.206, 1.8, 5.273], [-1.554, -0.906, 5.262], [-3.112, 1.79, 5.262], [-4.656, 4.481, 5.283], [-6.209, -3.581, 7.146], [-4.653, -0.917, 7.161], [-3.118, 1.784, 7.161], [-1.554, -0.914, 7.161], [-1.569, 4.478, 7.187], [-6.2, 1.807, 7.192], [-4.65, 4.48, 7.202], [-6.203, -0.01, 7.692], [-1.559, 2.66, 7.736], [-0.022, 0.016, 7.726], [-3.101, -0.009, 7.743], [-4.664, -2.707, 7.78], [-4.634, 2.696, 7.797], [-3.113, 5.385, 7.804], [-6.197, -0.012, 9.578], [-1.571, 2.63, 9.618], [-0.033, 0.029, 9.605], [-3.091, -0.023, 9.62], [-4.67, -2.711, 9.692], [-3.101, 5.374, 9.76], [-4.632, 2.693, 9.748], [-6.283, 1.8, 10.072], [-1.492, 4.39, 10.134], [-4.624, -0.889, 10.224], [-1.541, -0.818, 10.356], [-6.244, -3.593, 10.379], [-3.068, 1.721, 10.395], [-4.697, 4.503, 10.416], [-6.238, 0.113, 11.808], [-2.721, 5.344, 11.881], [-5.215, 2.596, 11.955], [-1.448, 0.902, 12.382], [-4.646, -1.806, 12.488], [-0.941, 3.368, 12.554], [-3.969, 0.574, 12.581], [-1.388, 7.092, 13.088], [-4.547, 4.471, 13.272], [-5.425, -3.996, 13.29], [-2.383, -1.168, 13.339], [-2.855, 2.412, 13.776], [-5.903, -0.346, 14.065], [-2.219, 4.862, 14.161], [-5.357, 2.159, 14.205], [-1.129, 0.462, 14.81], [-4.277, -2.217, 14.895], [-6.814, -2.486, 14.965], [-3.651, 0.246, 15.024], [-4.12, 3.884, 15.577], [-7.267, 1.246, 15.554], [-5.101, -4.396, 15.768], [-1.994, -1.711, 15.757], [-5.543, -0.744, 16.472], [-2.465, 1.974, 16.346], [-4.985, 1.739, 16.588], [-1.866, 4.435, 16.562], [-3.848, -2.714, 17.248], [-0.747, -0.017, 17.224], [-6.419, -2.898, 17.357], [-3.287, -0.202, 17.376], [-3.72, 3.428, 18.025], [-6.835, 0.735, 18.058], [-6.257, 3.201, 18.21], [-3.145, 5.894, 18.201], [-2.067, 1.513, 18.772], [-5.157, -1.195, 18.829], [-4.584, 1.267, 19.047], [-1.466, 3.958, 19.039], [-5.019, 4.911, 19.646], [-1.9, 7.587, 19.632], [-2.905, -0.664, 19.766], [-6.008, -3.348, 19.757], [-3.331, 2.968, 20.466], [-6.417, 0.232, 20.526], [-5.884, 2.753, 20.595], [-2.77, 5.461, 20.585], [-1.633, 1.008, 21.185], [-4.753, -1.666, 21.258]]}}, {"contact_face": "(010)", "contact_strains_percent": [5.3, -3.9], "area_angstrom2": 75.2, "formula": "Al81Mo20N81Ni67", "electron_barrier_eV": 2.64, "hole_barrier_eV": 2.97, "interface_energy_J_per_m2": 2.75, "rough_electron_barrier_at_the_opposite_face_eV": 3.39, "k_mesh": [4, 4, 1], "largest_force_eV_per_angstrom": 0.097, "relaxation_settled": true, "thickest_mixed_layer_angstrom": 0.0, "contact_atoms": 87, "contact_atoms_over_3.6_angstrom_from_the_semiconductors": 56, "structure_from_the_learned_potential": {"lattice_angstrom": [[9.318, 0.0, 0.0], [-4.659, 8.069, 0.0], [4.053, -3.833, 36.245]], "species": ["Ni", "Ni", "Ni", "Ni", "Ni", "Ni", "Ni", "Ni", "Mo", "Mo", "Ni", "Mo", "Ni", "Ni", "Ni", "Mo", "Ni", "Ni", "Ni", "Ni", "Ni", "Ni", "Ni", "Ni", "N", "N", "N", "N", "N", "N", "N", "N", "N", "Al", "Al", "Al", "Al", "Al", "Al", "Al", "Al", "Al", "N", "N", "N", "N", "N", "N", "N", "N", "N", "Al", "Al", "Al", "Al", "Al", "Al", "Al", "Al", "Al", "N", "N", "N", "N", "N", "N", "N", "N", "N", "Al", "Al", "Al", "Al", "Al", "Al", "Al", "Al", "Al", "N", "N", "N", "N", "N", "N", "N", "N", "N", "Al", "Al", "Al", "Al", "Al", "Al", "Al", "Al", "Al", "N", "N", "N", "N", "N", "N", "N", "N", "N", "Al", "Al", "Al", "Al", "Al", "Al", "Al", "Al", "Al", "N", "N", "N", "N", "N", "N", "N", "N", "N", "Al", "Al", "Al", "Al", "Al", "Al", "Al", "Al", "Al", "N", "N", "N", "N", "N", "N", "N", "N", "N", "Al", "Al", "Al", "Al", "Al", "Al", "Al", "Al", "Al", "N", "N", "N", "N", "N", "N", "N", "N", "N", "Al", "Al", "Al", "Al", "Al", "Al", "Al", "Al", "Al", "N", "N", "N", "N", "N", "N", "N", "N", "N", "Al", "Al", "Al", "Al", "Al", "Al", "Al", "Al", "Al", "Ni", "Ni", "Ni", "Ni", "Ni", "Ni", "Ni", "Ni", "Ni", "Mo", "Ni", "Mo", "Mo", "Mo", "Ni", "Ni", "Ni", "Ni", "Ni", "Ni", "Ni", "Ni", "Ni", "Mo", "Mo", "Mo", "Mo", "Ni", "Ni", "Ni", "Ni", "Ni", "Ni", "Ni", "Ni", "Ni", "Ni", "Ni", "Ni", "Mo", "Mo", "Mo", "Mo", "Ni", "Ni", "Ni", "Ni", "Ni", "Ni", "Ni", "Ni", "Ni", "Ni", "Ni", "Ni", "Mo", "Mo", "Mo", "Mo", "Ni", "Ni", "Ni", "Ni"], "cartesian_positions_angstrom": [[5.032, 3.561, -14.426], [1.513, 1.516, -14.397], [-0.892, 5.557, -14.362], [2.679, 7.564, -14.366], [-4.165, 7.324, -14.37], [1.648, 5.328, -14.349], [3.951, 1.288, -14.336], [-1.886, 3.37, -14.3], [-0.683, 1.317, -13.232], [0.434, 7.325, -13.201], [6.11, 1.55, -13.214], [2.817, 3.341, -13.198], [4.063, 5.521, -13.17], [0.374, 3.567, -13.125], [-2.093, 7.504, -13.077], [-2.938, 5.248, -12.515], [4.929, 3.234, -12.078], [-0.484, 5.444, -12.018], [4.856, 7.563, -11.995], [-1.772, 3.072, -11.937], [1.526, 1.754, -11.941], [2.366, 7.864, -11.924], [2.097, 5.407, -11.951], [3.924, 0.957, -11.838], [-3.101, 5.4, -10.398], [4.649, 2.68, -10.263], [3.194, 0.074, -10.226], [3.013, 5.352, -10.225], [-0.025, 5.392, -10.188], [1.624, 8.064, -10.18], [1.521, 2.615, -10.2], [4.672, 8.021, -10.182], [7.75, 2.71, -10.132], [4.617, 4.511, -9.759], [-3.022, 7.203, -9.733], [0.047, 7.189, -9.672], [6.206, 1.786, -9.668], [-0.032, 1.76, -9.651], [1.498, 4.412, -9.66], [-1.572, 4.503, -9.64], [3.124, 7.113, -9.601], [3.091, 1.831, -9.59], [4.661, 4.497, -7.83], [-3.074, 7.173, -7.812], [6.198, 1.792, -7.762], [0.017, 7.176, -7.762], [-1.571, 4.497, -7.755], [1.53, 4.458, -7.757], [-0.014, 1.778, -7.748], [3.119, 7.154, -7.723], [3.11, 1.811, -7.72], [6.2, 5.392, -7.181], [3.096, 5.356, -7.18], [7.753, 2.69, -7.178], [-4.64, 8.054, -7.176], [3.125, 0.001, -7.175], [-0.006, 5.385, -7.17], [4.667, 2.711, -7.17], [6.222, 0.001, -7.164], [1.534, 2.678, -7.15], [0.01, -0.007, -5.275], [-1.555, 2.691, -5.276], [-3.114, 5.383, -5.282], [3.109, -0.002, -5.276], [1.547, 2.685, -5.259], [-0.002, 5.38, -5.272], [6.215, 0.001, -5.267], [4.662, 2.699, -5.273], [3.104, 5.367, -5.279], [3.11, 7.167, -4.686], [6.212, 1.795, -4.679], [4.656, 4.485, -4.674], [-3.101, 7.174, -4.676], [-0.005, 1.788, -4.68], [-1.557, 4.483, -4.683], [0.003, 7.173, -4.679], [3.107, 1.794, -4.682], [1.549, 4.479, -4.678], [3.106, 7.173, -2.781], [6.212, 1.793, -2.781], [4.659, 4.483, -2.781], [-3.106, 7.173, -2.781], [0.0, 1.793, -2.781], [-1.553, 4.483, -2.781], [0.0, 7.173, -2.781], [3.106, 1.793, -2.781], [1.553, 4.483, -2.781], [0.0, 0.0, -2.193], [-1.553, 2.69, -2.193], [-3.106, 5.38, -2.193], [3.106, 0.0, -2.193], [1.553, 2.69, -2.193], [0.0, 5.38, -2.193], [6.212, 0.0, -2.193], [4.659, 2.69, -2.193], [3.106, 5.38, -2.193], [0.0, 0.0, -0.294], [-1.553, 2.69, -0.294], [-3.106, 5.38, -0.294], [3.106, 0.0, -0.294], [1.553, 2.69, -0.294], [0.0, 5.38, -0.294], [6.212, 0.0, -0.294], [4.659, 2.69, -0.294], [3.106, 5.38, -0.294], [3.106, 7.173, 0.294], [6.212, 1.793, 0.294], [4.659, 4.483, 0.294], [-3.106, 7.173, 0.294], [0.0, 1.793, 0.294], [-1.553, 4.483, 0.294], [0.0, 7.173, 0.294], [3.106, 1.793, 0.294], [1.553, 4.483, 0.294], [3.106, 7.173, 2.193], [6.212, 1.793, 2.193], [4.659, 4.483, 2.193], [-3.106, 7.173, 2.193], [0.0, 1.793, 2.193], [-1.553, 4.483, 2.193], [0.0, 7.173, 2.193], [3.106, 1.793, 2.193], [1.553, 4.483, 2.193], [0.0, 0.0, 2.781], [-1.553, 2.69, 2.781], [-3.106, 5.38, 2.781], [3.106, 0.0, 2.781], [1.553, 2.69, 2.781], [0.0, 5.38, 2.781], [6.212, 0.0, 2.781], [4.659, 2.69, 2.781], [3.106, 5.38, 2.781], [-0.004, -0.006, 4.696], [-1.55, 2.689, 4.684], [-3.106, 5.384, 4.691], [3.1, -0.002, 4.688], [1.554, 2.692, 4.69], [0.006, 5.382, 4.689], [6.215, -0.004, 4.692], [4.654, 2.691, 4.688], [3.105, 5.383, 4.69], [3.104, 7.168, 5.283], [6.211, 1.794, 5.25], [4.656, 4.487, 5.262], [-3.109, 7.175, 5.277], [0.003, 1.789, 5.26], [-1.55, 4.485, 5.252], [-0.005, 7.177, 5.26], [3.102, 1.79, 5.266], [1.559, 4.484, 5.271], [6.209, 1.798, 7.147], [-1.543, 4.487, 7.15], [-0.012, 7.188, 7.169], [0.01, 1.782, 7.169], [3.1, 1.783, 7.18], [4.656, 4.491, 7.173], [1.569, 4.487, 7.192], [-3.114, 7.18, 7.209], [3.103, 7.164, 7.228], [7.771, 2.689, 7.701], [4.655, 2.693, 7.713], [0.005, 5.394, 7.724], [-3.096, 5.368, 7.732], [6.192, 0.017, 7.737], [1.552, 2.687, 7.75], [-1.556, 8.07, 7.765], [9.311, 0.01, 7.77], [3.12, 5.364, 7.79], [7.78, 2.667, 9.582], [4.64, 2.698, 9.608], [0.001, 5.414, 9.616], [-3.076, 5.36, 9.634], [6.174, 0.047, 9.651], [1.56, 2.679, 9.666], [-1.566, 8.049, 9.743], [9.284, 0.009, 9.751], [3.136, 5.343, 9.779], [3.011, 7.198, 10.224], [6.218, 1.85, 10.225], [-1.518, 4.455, 10.239], [-3.132, 7.104, 10.241], [3.111, 1.82, 10.262], [1.5, 4.444, 10.293], [0.02, 7.186, 10.34], [-0.01, 1.852, 10.343], [4.784, 4.419, 10.362], [3.241, 5.516, 11.907], [4.579, 7.904, 11.944], [2.574, 0.232, 12.068], [0.81, 5.778, 12.178], [-0.227, 3.591, 12.197], [6.562, 3.527, 12.211], [4.806, 1.6, 12.215], [5.526, 5.86, 12.969], [7.838, 1.706, 13.048], [2.206, 7.57, 13.141], [1.959, 3.87, 13.161], [-1.409, 5.5, 13.22], [4.424, 3.652, 13.245], [1.011, 1.653, 13.222], [-0.194, 7.635, 13.258], [3.314, 5.628, 14.345], [3.251, 1.71, 14.385], [-2.476, 7.564, 14.374], [4.397, 7.832, 14.374], [5.722, 1.484, 14.43], [-0.176, 3.545, 14.542], [6.701, 3.726, 14.562], [0.869, 5.772, 14.552], [-0.273, 7.78, 15.689], [2.079, 3.732, 15.637], [7.894, 1.709, 15.633], [5.543, 5.774, 15.568], [1.072, 1.45, 15.665], [-1.302, 5.496, 15.696], [4.547, 3.454, 15.683], [2.23, 7.506, 15.643], [3.218, 1.726, 16.896], [0.892, 5.766, 16.932], [6.71, 3.756, 16.942], [4.394, 7.784, 16.858], [-2.478, 7.55, 16.91], [-0.134, 3.513, 16.962], [5.687, 1.501, 16.924], [3.361, 5.538, 16.888], [1.022, 1.51, 18.189], [-1.316, 5.551, 18.159], [4.508, 3.528, 18.158], [2.187, 7.566, 18.127], [-0.309, 7.839, 18.173], [2.035, 3.802, 18.152], [7.852, 1.779, 18.14], [5.518, 5.816, 18.113], [-2.473, 7.552, 19.393], [-0.125, 3.508, 19.387], [5.686, 1.485, 19.381], [3.361, 5.532, 19.369], [3.216, 1.722, 19.421], [0.9, 5.771, 19.4], [6.718, 3.735, 19.409], [4.391, 7.782, 19.378], [-0.279, 7.775, 20.678], [2.067, 3.738, 20.663], [7.891, 1.721, 20.628], [5.564, 5.756, 20.624], [1.038, 1.478, 20.684], [-1.252, 5.448, 20.624], [4.561, 3.438, 20.638], [2.233, 7.489, 20.626]]}, "structure_relaxed_in_r2scan": {"lattice_angstrom": [[9.318, 0.0, 0.0], [-4.659, 8.069, 0.0], [4.074, -3.741, 36.303]], "species": ["Ni", "Ni", "Ni", "Ni", "Ni", "Ni", "Ni", "Ni", "Mo", "Mo", "Ni", "Mo", "Ni", "Ni", "Ni", "Mo", "Ni", "Ni", "Ni", "Ni", "Ni", "Ni", "Ni", "Ni", "N", "N", "N", "N", "N", "N", "N", "N", "N", "Al", "Al", "Al", "Al", "Al", "Al", "Al", "Al", "Al", "N", "N", "N", "N", "N", "N", "N", "N", "N", "Al", "Al", "Al", "Al", "Al", "Al", "Al", "Al", "Al", "N", "N", "N", "N", "N", "N", "N", "N", "N", "Al", "Al", "Al", "Al", "Al", "Al", "Al", "Al", "Al", "N", "N", "N", "N", "N", "N", "N", "N", "N", "Al", "Al", "Al", "Al", "Al", "Al", "Al", "Al", "Al", "N", "N", "N", "N", "N", "N", "N", "N", "N", "Al", "Al", "Al", "Al", "Al", "Al", "Al", "Al", "Al", "N", "N", "N", "N", "N", "N", "N", "N", "N", "Al", "Al", "Al", "Al", "Al", "Al", "Al", "Al", "Al", "N", "N", "N", "N", "N", "N", "N", "N", "N", "Al", "Al", "Al", "Al", "Al", "Al", "Al", "Al", "Al", "N", "N", "N", "N", "N", "N", "N", "N", "N", "Al", "Al", "Al", "Al", "Al", "Al", "Al", "Al", "Al", "N", "N", "N", "N", "N", "N", "N", "N", "N", "Al", "Al", "Al", "Al", "Al", "Al", "Al", "Al", "Al", "Ni", "Ni", "Ni", "Ni", "Ni", "Ni", "Ni", "Ni", "Ni", "Mo", "Ni", "Mo", "Mo", "Mo", "Ni", "Ni", "Ni", "Ni", "Ni", "Ni", "Ni", "Ni", "Ni", "Mo", "Mo", "Mo", "Mo", "Ni", "Ni", "Ni", "Ni", "Ni", "Ni", "Ni", "Ni", "Ni", "Ni", "Ni", "Ni", "Mo", "Mo", "Mo", "Mo", "Ni", "Ni", "Ni", "Ni", "Ni", "Ni", "Ni", "Ni", "Ni", "Ni", "Ni", "Ni", "Mo", "Mo", "Mo", "Mo", "Ni", "Ni", "Ni", "Ni"], "cartesian_positions_angstrom": [[4.998, 3.445, -14.464], [1.485, 1.46, -14.412], [-0.918, 5.471, -14.374], [2.628, 7.482, -14.345], [-4.225, 7.297, -14.431], [1.638, 5.245, -14.379], [3.901, 1.19, -14.381], [-1.902, 3.272, -14.369], [-0.734, 1.274, -13.284], [0.384, 7.254, -13.216], [6.038, 1.529, -13.262], [2.795, 3.306, -13.195], [4.201, 5.414, -13.209], [0.346, 3.489, -13.172], [-2.188, 7.452, -13.11], [-2.886, 5.206, -12.377], [4.901, 3.172, -12.061], [-0.389, 5.355, -12.009], [4.723, 7.526, -12.028], [-1.8, 3.005, -11.967], [1.498, 1.716, -11.955], [2.244, 7.944, -11.902], [2.235, 5.479, -12.016], [3.858, 0.857, -11.913], [-3.086, 5.413, -10.37], [4.659, 2.718, -10.219], [3.201, 0.084, -10.229], [3.028, 5.365, -10.225], [-0.023, 5.399, -10.168], [1.617, 8.071, -10.13], [1.531, 2.618, -10.216], [4.676, 8.034, -10.194], [7.743, 2.715, -10.132], [4.616, 4.523, -9.734], [-3.02, 7.233, -9.733], [0.045, 7.192, -9.662], [6.201, 1.8, -9.652], [-0.03, 1.77, -9.657], [1.513, 4.423, -9.683], [-1.554, 4.497, -9.627], [3.129, 7.127, -9.603], [3.107, 1.844, -9.603], [4.666, 4.508, -7.806], [-3.074, 7.18, -7.807], [6.201, 1.798, -7.741], [0.014, 7.178, -7.748], [-1.568, 4.498, -7.742], [1.538, 4.464, -7.762], [-0.011, 1.784, -7.748], [3.123, 7.16, -7.717], [3.113, 1.814, -7.721], [6.206, 5.4, -7.173], [3.098, 5.364, -7.176], [7.757, 2.691, -7.17], [-4.638, 8.062, -7.174], [3.126, 0.007, -7.171], [0.001, 5.386, -7.171], [4.668, 2.716, -7.167], [6.221, 0.004, -7.165], [1.539, 2.685, -7.158], [0.01, -0.003, -5.271], [-1.553, 2.693, -5.267], [-3.11, 5.388, -5.273], [3.109, 0.002, -5.269], [1.549, 2.689, -5.261], [0.0, 5.381, -5.268], [6.216, 0.003, -5.262], [4.662, 2.703, -5.267], [3.104, 5.372, -5.272], [3.11, 7.17, -4.688], [6.212, 1.797, -4.682], [4.658, 4.489, -4.677], [-3.1, 7.177, -4.677], [-0.002, 1.792, -4.682], [-1.554, 4.486, -4.685], [0.004, 7.174, -4.683], [3.108, 1.798, -4.685], [1.55, 4.482, -4.68], [3.106, 7.173, -2.781], [6.212, 1.793, -2.781], [4.659, 4.483, -2.781], [-3.106, 7.173, -2.781], [0.0, 1.793, -2.781], [-1.553, 4.483, -2.781], [0.0, 7.173, -2.781], [3.106, 1.793, -2.781], [1.553, 4.483, -2.781], [0.0, 0.0, -2.193], [-1.553, 2.69, -2.193], [-3.106, 5.38, -2.193], [3.106, 0.0, -2.193], [1.553, 2.69, -2.193], [0.0, 5.38, -2.193], [6.212, 0.0, -2.193], [4.659, 2.69, -2.193], [3.106, 5.38, -2.193], [0.0, 0.0, -0.294], [-1.553, 2.69, -0.294], [-3.106, 5.38, -0.294], [3.106, 0.0, -0.294], [1.553, 2.69, -0.294], [0.0, 5.38, -0.294], [6.212, 0.0, -0.294], [4.659, 2.69, -0.294], [3.106, 5.38, -0.294], [3.106, 7.173, 0.294], [6.212, 1.793, 0.294], [4.659, 4.483, 0.294], [-3.106, 7.173, 0.294], [0.0, 1.793, 0.294], [-1.553, 4.483, 0.294], [0.0, 7.173, 0.294], [3.106, 1.793, 0.294], [1.553, 4.483, 0.294], [3.106, 7.173, 2.193], [6.212, 1.793, 2.193], [4.659, 4.483, 2.193], [-3.106, 7.173, 2.193], [0.0, 1.793, 2.193], [-1.553, 4.483, 2.193], [0.0, 7.173, 2.193], [3.106, 1.793, 2.193], [1.553, 4.483, 2.193], [0.0, 0.0, 2.781], [-1.553, 2.69, 2.781], [-3.106, 5.38, 2.781], [3.106, 0.0, 2.781], [1.553, 2.69, 2.781], [0.0, 5.38, 2.781], [6.212, 0.0, 2.781], [4.659, 2.69, 2.781], [3.106, 5.38, 2.781], [-0.002, -0.003, 4.69], [-1.547, 2.69, 4.681], [-3.104, 5.384, 4.684], [3.104, -0.002, 4.682], [1.554, 2.692, 4.684], [0.008, 5.379, 4.686], [6.219, -0.002, 4.685], [4.658, 2.694, 4.683], [3.107, 5.384, 4.685], [3.108, 7.169, 5.285], [6.215, 1.795, 5.254], [4.66, 4.491, 5.265], [-3.108, 7.175, 5.274], [0.005, 1.791, 5.268], [-1.549, 4.485, 5.259], [0.002, 7.176, 5.257], [3.104, 1.792, 5.261], [1.563, 4.483, 5.275], [6.215, 1.799, 7.146], [-1.544, 4.486, 7.157], [0.003, 7.181, 7.153], [0.01, 1.787, 7.173], [3.104, 1.786, 7.159], [4.662, 4.497, 7.167], [1.574, 4.482, 7.187], [-3.112, 7.18, 7.189], [3.108, 7.164, 7.214], [7.771, 2.689, 7.731], [4.656, 2.697, 7.714], [0.011, 5.389, 7.731], [-3.095, 5.377, 7.754], [6.201, 0.017, 7.744], [1.562, 2.683, 7.767], [-1.546, 8.067, 7.748], [9.315, 0.009, 7.782], [3.123, 5.365, 7.805], [7.775, 2.67, 9.615], [4.641, 2.71, 9.588], [0.01, 5.403, 9.615], [-3.075, 5.386, 9.653], [6.186, 0.044, 9.647], [1.579, 2.67, 9.673], [-1.539, 8.049, 9.665], [9.294, 0.011, 9.732], [3.135, 5.35, 9.767], [3.026, 7.199, 10.247], [6.193, 1.847, 10.242], [-1.517, 4.471, 10.262], [-3.102, 7.154, 10.251], [3.138, 1.788, 10.272], [1.51, 4.443, 10.305], [0.021, 7.183, 10.306], [0.006, 1.839, 10.35], [4.77, 4.428, 10.355], [3.249, 5.518, 11.971], [4.58, 7.87, 12.035], [2.546, 0.23, 12.225], [0.803, 5.79, 12.214], [-0.239, 3.573, 12.226], [6.536, 3.498, 12.233], [4.795, 1.559, 12.3], [5.536, 5.821, 13.037], [7.82, 1.702, 13.114], [2.202, 7.572, 13.216], [1.931, 3.888, 13.196], [-1.399, 5.484, 13.281], [4.396, 3.629, 13.284], [0.988, 1.661, 13.286], [-0.207, 7.614, 13.344], [3.326, 5.616, 14.395], [3.242, 1.689, 14.427], [-2.474, 7.523, 14.484], [4.405, 7.811, 14.447], [5.706, 1.466, 14.517], [-0.207, 3.535, 14.572], [6.68, 3.72, 14.588], [0.863, 5.756, 14.604], [-0.265, 7.758, 15.759], [2.065, 3.731, 15.658], [7.896, 1.68, 15.67], [5.536, 5.755, 15.63], [1.067, 1.453, 15.719], [-1.318, 5.497, 15.742], [4.526, 3.469, 15.722], [2.232, 7.495, 15.697], [3.205, 1.732, 16.942], [0.878, 5.764, 16.993], [6.701, 3.756, 16.978], [4.383, 7.796, 16.926], [-2.486, 7.547, 16.958], [-0.134, 3.498, 16.974], [5.686, 1.502, 16.965], [3.348, 5.53, 16.921], [1.004, 1.525, 18.256], [-1.342, 5.567, 18.19], [4.492, 3.538, 18.194], [2.168, 7.582, 18.174], [-0.329, 7.859, 18.214], [2.021, 3.804, 18.183], [7.848, 1.783, 18.18], [5.499, 5.82, 18.152], [-2.486, 7.548, 19.425], [-0.14, 3.52, 19.398], [5.68, 1.489, 19.417], [3.346, 5.524, 19.403], [3.204, 1.733, 19.449], [0.884, 5.78, 19.433], [6.71, 3.732, 19.436], [4.373, 7.78, 19.404], [-0.278, 7.776, 20.713], [2.05, 3.73, 20.696], [7.894, 1.721, 20.667], [5.548, 5.737, 20.669], [1.019, 1.485, 20.735], [-1.278, 5.461, 20.632], [4.546, 3.447, 20.662], [2.211, 7.509, 20.659]]}}], "run_times": ["structure search with the learned potential PET-MAD, 3 runs (193 to 273 atoms): 1,168 to 1,437 s each on 16 vCPUs (AMD EPYC).", "r²SCAN relaxation in our DFT code, 2 runs (193 to 249 atoms): 418 to 946 s each on 16 vCPUs (AMD EPYC, Intel Xeon).", "r²SCAN single point in our DFT code (193 atoms): 2,907 s on 16 vCPUs (Intel Xeon).", "r²SCAN single point in our DFT code (249 atoms): 423 s on 16 vCPUs (Intel Xeon)."]}